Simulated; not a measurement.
{"formula": "RbNa2MnBr6", "space_group": "P1", "property": "band gap", "method": {"name": "HSE06, without phonons or spin–orbit coupling", "program": "dft", "known_error": "We have no test on such magnets, and in our tests on 44 magnetic insulators of 3d metals HSE06 missed the measured gap by 0.7 eV on average."}, "notes": ["The least direct gap is taken within one spin.", "HSE06 can hold up moments and open a false gap in a compound that is really a metal, as many with one d electron or a mixed valence are.", "Coordinates of k are in the reciprocal axes of the conventional cell.", "The remaining notes are on the crystal's structure and ground state.", "r²SCAN+U+rVV10 can choose the wrong magnetic order, or give one to a crystal that really has none."], "caution": "The crystal's structure or ground state is in some doubt; see the notes after the results.", "structure": {"cell": {"a": 6.995, "b": 7.196, "c": 7.202, "alpha": 68.04, "beta": 68.03, "gamma": 74.34}, "sites": [["Rb", "1a", 0, 0, 0], ["Na", "1a", 0.2596, 0.1997, 0.3168], ["Na", "1a", 0.6445, 0.6721, 0.9161], ["Mn", "1a", 0.1907, 0.6141, 0.6024], ["Br", "1a", 0.0449, 0.5047, 1.0054], ["Br", "1a", 0.4216, 0.8146, 0.6077], ["Br", "1a", 0.4881, 0.4426, 0.3699], ["Br", "1a", 0.5001, 0.0533, 0.9818], ["Br", "1a", 0.9414, 0.9381, 0.5112], ["Br", "1a", 0.9458, 0.4293, 0.5948]], "relaxed_in": "r²SCAN+U+rVV10 (U = 1.7 eV on Mn)", "starting_structure": "a calculated one from the Alexandria database"}, "values": {"band_gap_eV": 1.05, "gap_type": "indirect", "valence_top_at": "Γ", "conduction_bottom_at": "zone-boundary point k = (0.5, 0.5, 0.5)", "least_direct_gap_eV": 1.09, "least_direct_gap_at": "zone-boundary point k = (0.5, 0.5, 0.5)", "sizes_of_the_largest_moments_within_atomic_spheres_μB": {"Mn": 3.96}}, "ground_state": {"method": "r²SCAN+U+rVV10", "program": "dft", "energy_above_hull_meV_per_atom": 99, "band_gap_eV": 0.34, "magnetic_order": "ferromagnetic"}, "notes_on_the_results": {"notes": ["Both edges belong to the majority spin.", "The remaining notes are on the crystal's structure and ground state.", "The crystal's relaxation moved far from the starting structure."]}, "run_times": {"this_property": ["HSE06 single point with band energies (10 atoms, 3×3×3 k-mesh, bands at 7 k-points, spin-polarised): 2.2 min on 16 vCPUs (Intel Xeon)."]}}